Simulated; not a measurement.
{"formula": "CsPb2Br5", "space_group": "I4/mcm", "property": "an insulator's quasiparticle gap, with spin–orbit coupling", "method": {"name": "G₀W₀ with spin–orbit coupling, starting from the crystal as relaxed in r²SCAN+rVV10", "program": "dft", "run_in": "G₀W₀ with spin–orbit coupling", "as_run": ["G₀W₀ from r²SCAN, by the DFT code, on the structure that r²SCAN+rVV10 relaxed in the DFT code, with the screening's full dependence on frequency and without phonons. Each band edge is then moved as spin–orbit coupling moves it in r²SCAN."], "by_quantity": ["band gap, least direct gap: G₀W₀ from r²SCAN, plus r²SCAN's shift by spin–orbit coupling"], "in_general": "One step of many-body perturbation theory corrects the band edges, usually r²SCAN's. With elements beyond Ni, each then moves as spin–orbit coupling moves it in r²SCAN. Excitons and phonons are left out. On 23 heavy-atom crystals it missed measured gaps by 0.2 eV on average and 0.9 at worst, mostly too wide. Beyond those, CsF's was 0.8 too narrow. Copper's filled d levels make gaps about 1 eV too narrow, probably partly because our basis is incomplete. The DFT code calculates the quasiparticle levels, and r²SCAN's with and without the coupling. Our own scripts extrapolate the first in plane waves and k-points, interpolate them onto the crystal's denser bands, and add the coupling's effect.", "caveats": ["No parameter was fitted to measurement, but r²SCAN is G₀W₀'s usual start here because it came nearest to measured gaps in tests, which may have included this crystal."]}, "notes": ["G₀W₀ from r²SCAN, by the DFT code, on the structure that r²SCAN+rVV10 relaxed in the DFT code, with the screening's full dependence on frequency and without phonons. Each band edge is then moved as spin–orbit coupling moves it in r²SCAN."], "values": {"band_gap_by_G₀W₀_plus_r²SCAN's_shift_by_spin–orbit_coupling_in_eV": 4.21, "least_direct_gap_by_G₀W₀_plus_r²SCAN's_shift_by_spin–orbit_coupling_in_eV": 4.41, "excess_of_the_least_direct_gap_over_the_band_gap_by_G₀W₀_plus_r²SCAN's_shift_by_spin–orbit_coupling_in_eV": 0.21}, "structure": {"cell": {"a": 8.452, "c": 14.983}, "sites": [["Cs", "4a", 0, 0, 0.25], ["Pb", "8h", 0.1653, 0.6653, 0], ["Br", "4c", 0, 0, 0], ["Br", "16l", 0.1527, 0.6527, 0.3691]], "relaxed_in": "r²SCAN+rVV10", "starting_structure": "a calculated one from the Materials Project"}, "notes_on_the_results": {"notes": ["Band gap in G₀W₀, with spin–orbit coupling: 4.21 eV, indirect, from a point near k = (0.53, 0, 0.02) to the zone-boundary point k = (0, 0, 1). The least direct gap is 4.41 eV, at a point near k = (0.09, 0.09, 0.93). Here k is in the reciprocal axes of the conventional cell. Without the coupling the band gap is 4.81 eV. The steps and the error that follow are of that gap.", "In r²SCAN without rVV10, G₀W₀'s two edge states lie 3.43 eV apart. With bare exact exchange in place of r²SCAN's exchange and correlation they would lie 9.7 eV apart, so screening takes back 4.9 eV. The quasiparticles' weights Z are 0.78 at the top and 0.82 at the bottom.", "Convergence: 16 k-points, with the screening and the empty bands cut off at 100 eV, give an unconverged 4.50 eV. Extrapolating the mesh, from 4 and 16 points, changes that by −0.02 eV. Extrapolating the basis, by runs with harder PAW files and cutoffs of up to 260 eV on a coarser mesh, and by a remainder that is fitted to higher cutoffs in small cells, changes it by +0.33 eV. The numerical error is about ±0.07 eV, mostly from the basis."], "on_the_method": {"caveats": ["The numerical error is about ±0.07 eV, mostly from the basis."], "uncertainty_of_the_calculation": {"band gap": "0.07 eV"}}}, "run_times": {"this_calculation": ["G₀W₀@r²SCAN quasiparticle energies with their ground state, 3 runs (16 atoms): from 15 s (1 k-point, 1,287 bands, 100 eV screening cutoff) to 56 s (1 k-point, 1,446 bands, 105 eV screening cutoff) on 4 vCPUs (AMD EPYC), summing to 1.9 min.", "G₀W₀@r²SCAN quasiparticle energies with their ground state, 2 runs (16 atoms): 28 s (16 k-points, 1,287 bands, 100 eV screening cutoff) and 81 s (1 k-point, 2,714 bands, 165 eV screening cutoff) on 16 vCPUs (AMD EPYC).", "G₀W₀@r²SCAN quasiparticle energies with their ground state (16 atoms, 1 k-point, 5,233 bands, 260 eV screening cutoff): 89 s on 60 vCPUs (AMD EPYC).", "r²SCAN+rVV10 single point with band energies, 2 runs (16 atoms, 16 k-points): 6 s (bands at 4 k-points) and 7 s (bands at 2 k-points) on 4 vCPUs (AMD EPYC).", "r²SCAN single point, 2 runs (16 atoms): 6 s (16 k-points) and 13 s (75 k-points) on 4 vCPUs (AMD EPYC).", "r²SCAN single point with band energies, 4 runs (16 atoms, 16 k-points): from 6 s (bands at 38 k-points) to 30 s (bands at 35 k-points) on 16 vCPUs, summing to 61 s.", "r²SCAN single point with band energies (16 atoms, 16 k-points, bands at 4 k-points): 6 s on 4 vCPUs (AMD EPYC).", "r²SCAN+SOC single point with band energies (16 atoms, 16 k-points, with a search for the band edges over many further k-points): 52 s on 16 vCPUs (Intel Xeon).", "Together these used 2.6 vCPU-hours."]}}